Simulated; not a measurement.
{"formula": "Hf2O(PO4)2", "space_group": "Cmce", "property": "refractive index and optical absorption", "method": {"name": "r²SCAN by independent particles, moved to HSE06's gap, without excitons, local fields, phonons or spin–orbit coupling", "program": "dft", "known_error": "In our tests on 54 crystals with direct gaps over 1.2 eV, it missed the refractive index measured below the gap by 3% on average, while Abbe numbers were about a quarter too high, and absorption near the edge was often only half the measured."}, "notes": ["The onsets share the error of HSE06's gap. In our tests on 19 crystals other than halides to which it gave over 6 eV, HSE06 missed the measured gap, mostly an edge of absorption, by 0.65 eV on average, and was usually too narrow.", "Coordinates of k are in the reciprocal axes of the conventional cell.", "The remaining notes are on the crystal's structure and ground state.", "The gap in r²SCAN is typically 20 to 30% too narrow, by our tests."], "structure": {"cell": {"a": 6.61, "b": 8.661, "c": 11.864}, "sites": [["Hf", "8f", 0, 0.2059, 0.0621], ["P", "8f", 0, 0.1066, 0.3527], ["O", "4a", 0, 0, 0], ["O", "8f", 0, 0.0639, 0.6229], ["O", "8f", 0, 0.1383, 0.228], ["O", "16g", 0.1761, 0.1913, 0.415]], "relaxed_in": "r²SCAN", "starting_structure": "a calculated one from the Materials Cloud three-dimensional crystals database, as copied in the data set Massive Atomic Diversity"}, "values": {"refractive_index_at_long_wavelengths": 1.74, "electronic_permittivity": 3.03, "refractive_index_at_589_nm": 1.76, "refractive_index_at_589_nm_by_polarisation": {"along a": 1.69, "along b": 1.81, "along c": 1.77}, "birefringence_at_long_wavelengths": 0.111, "birefringence_at_589_nm": 0.12, "abbe_number": 56, "onset_of_direct_absorption_at_1_per_μm_eV": 6.89, "onset_above_band_gap_eV": 0.16, "onset_of_direct_absorption_at_10_per_μm_eV": 7.05, "direct_absorption_at_589_nm_per_μm": 0, "efficiency_of_an_ideal_solar_cell_0.5_μm_thick_by_direct_absorption_percent": 0.0}, "ground_state": {"method": "r²SCAN", "program": "dft", "energy_above_hull_meV_per_atom": 5, "magnetic_order": "none"}, "notes_on_the_results": {"notes": ["Every transition is moved up by 1.19 eV, which makes the least direct gap 6.89 eV, as in HSE06. The band gap in HSE06 is 6.74 eV, and without phonons nothing is absorbed between the two.", "The transition across r²SCAN's least direct gap, at the zone-boundary point k = (0.5, 0.5, 0.5), is weak: its Kane energy 2|p|²/m is 0.44 eV, as a mean over polarisations (0.02 along a, 0.46 along b and 0.83 along c). Several states lie at each end, and the Kane energy is summed over those at one end. The first transition at that point whose mean Kane energy is 1 eV or more lies 0.45 eV higher.", "Some polarisation reaches 1 per μm at 6.89 eV, and at 7.24 eV all of them do, a spread of 0.35 eV. By axis, it is first reached at 7.24 eV along a, 6.89 eV along b and 6.89 eV along c.", "Up to 14 eV, the mean ε₂, smoothed, has peaks of 4.1 at 7.7 eV, 3.3 at 9.0 eV and 3.5 at 12.6 eV.", "The remaining notes are on the crystal's structure and ground state.", "The crystal lies 5 meV per atom above another structure of this formula, one from the Materials Project in space group C2/m."]}, "run_times": {"this_property": ["HSE06 single point with band energies (26 atoms, 18 k-points, bands at 5 k-points): 32 s on 16 vCPUs (AMD EPYC).", "r²SCAN single point with independent-particle optics, 2 runs (26 atoms, 75 k-points): 33 s (1 k-point for the optics, 72 empty bands) and 9.3 min (100 empty bands) on 4 vCPUs (AMD EPYC).", "Together these used 48 vCPU-minutes."]}}